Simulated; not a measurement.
{"subject": "A step of wet etching: the Si–N bond of SiF₃–NHSi(CH₃)₃, attacked in water by H₃O⁺ (hydrolysis), with 3 further water molecules", "context": "The cluster is a free molecule that stands for one site of SiCN, with no lattice to hold it. The etchant is met in acid baths. Clusters and etchants are crossed systematically, so this needn't be a workable etch, and one step's rate isn't a film's etch rate.", "cluster_smiles": "C[Si](C)(C)[NH:2][Si:1](F)(F)F", "etchant_smiles": "[OH3+:3]", "numbered_atoms": "1 is the centre, 2 leaves it, and 3 or an atom like it attacks. Protons on N, O, S and halogens are free to move, so the names are of the starting forms.", "total_charge": 1, "method": {"search": "A learned potential (OrbMol-v2), with a correction for the solvent that we fitted to DFT, searched at random for the complexes, intermediates and saddles, with protons passing directly or by way of the other molecules. It kept only paths on which the named etchant breaks the named bond, though a water may bind the centre too, and which leave the cluster's other bonds whole. So an attack by another of the molecules, on another bond or on a capping group may be faster. Most of that search ran on a quicker network that we taught to copy the potential, which then refined the lowest. All structures are closed shells, so no path by way of radicals, or of the solid's own electrons and holes, was searched.", "structures_and_vibrations": "B3LYP-D4 in PySCF, in a C-PCM continuum of water with SMD's radii (but at least 2 Å for metals), then converged the lowest candidates, followed each saddle downhill to both its ends by relaxations in short steps, and gave the vibrations, by differences of its forces. Its basis is def2-SVP on H to F, and def2-TZVP on heavier atoms without the main groups' f functions, with diffuse functions on N, chalcogens and halogens. Every structure, vibration and energy here is from DFT or beyond. ", "energies": "Final energies are single points by PySCF, in the def2-TZVPD basis with density fitting, in SMD's continuum of water at 25 °C, with SMD18's radii for Br and I and at least 2 Å for each metal. Elements past Kr have def2's scalar-relativistic core potentials, and there is no other relativity, no spin–orbit coupling and no counterpoise correction. The second continuum is C-PCM, with 1.2 times the van der Waals radii (1.32 Å for H, and at least 2.4 Å for metals) and no surface tensions. The values in a vacuum are on the same structures. There most ions with two or more negative charges don't bind their last electrons, which only the basis holds in. CCSD(T) is a composite estimate of its basis limit in a vacuum, with ωB97M-V's solvation energy added: Hartree–Fock in quadruple zeta, MP2's correlation extrapolated from triple and quadruple zeta (both by PySCF), and Psi4's DLPNO-CCSD(T) less its local MP2 in triple zeta, with its normal cut-offs, but for a tight one on pairs and looser ones on triples. The bases are jun-cc-pV(n+d)Z for H, B to F and Al to Cl, cc-pwCVnZ for the d block, and aug-cc-pwCVnZ less its highest diffuse shell for the heavier p block, with core potentials from Cu on. The d block's outer cores and the heavier p block's d shells are correlated, and other cores are frozen. On 14 small reactions of ours, the local approximation was 0.014 eV (0.6% of their mean size) from canonical CCSD(T) on average, and at most 0.04 eV (3%), and bound every complex a little too weakly.", "charges_and_bond_orders": "Charges, Wiberg's bond orders (both in intrinsic atomic orbitals) and frontier levels are ωB97M-V's in SMD. Atoms are numbered by their lines in that point's own structure, and angles are in degrees.", "free_energies": "A free energy adds to each method's energy the zero-point and thermal terms of a rigid rotor and harmonic oscillator, with Grimme's free-rotor entropy for soft modes, at 1 mol/L. Each state is the lowest arrangement that was found for it, with no symmetry number or entropy of conformers, so values are for one bond. Changes of conformer and of hydrogen bonds, the moves of protons away from an intermediate's centre or within the reactants' and products' complexes, and a metal's uptake of water are all taken to be fast.", "barriers_and_rates": "The barrier is the largest rise in free energy along the path, from the separate reactants, their complex, or any intermediate that is reached before that rise's top. B3LYP-D4, with estimated thermal terms, judges which minima off the path are so reached. But where such a minimum seemed deep enough to raise the barrier, and its way in lay within about 30 kJ/mol of that top, ωB97M-V at 25 °C settles it for all methods. Every method's barrier is along the path that is lowest by ωB97M-V, which needn't be its own lowest. Rates are Eyring's, with no tunnelling or recrossing. The continuum is that of pure water at 25 °C at every temperature, which is a rough stand-in for a hot or concentrated bath, and its own entropy is counted in the energy. Bringing molecules together costs a gas's entropy here, so a barrier from the separate reactants probably grows too fast with temperature, by roughly 15 kJ/mol in 100 K, and these rates give no reliable activation energy."}, "known_errors": "These calculations missed their check against measurements, in every method. On 31 measured rates of molecules in water, ωB97M-V's barriers are 13 kJ/mol (17%) off on average, which is over a hundredfold in rate. It orders 49 of 53 clearly different pairs of molecules' rates rightly, but its differences are about as far off as the measured ones are large. Against 19 etch rates of Si, Ge and their compounds, each taken as one site's barrier, it's 27 kJ/mol (30%) off, and orders only 16 of 21 clear pairs rightly, so it doesn't predict selectivities. Its 22 activation energies are 30 kJ/mol (51%) too low on average. No molecule tested an oxidation, fluoride's attack on Si, or any bond of Si or Ge but Si–O, and nothing tested HfO₂, ZrO₂, a low-k film or any III–V compound but AlN. For Si–N bonds, ωB97M-V's barriers are 38 kJ/mol (40%) too low on average against six etch rates of silicon nitride, and they wrongly make it faster than silica in dilute HF. H₃O⁺ has to stay beside the bond, and one of its own few waters attacks, so its barrier is probably higher than in a bath. Water's own path also runs in such a bath, so a barrier above water's doesn't mean that this etchant slows the step. In our own tests, three new searches in place of the one, with an earlier and less thorough way of following them up, moved 102 barriers by 4 kJ/mol (6%) on average, 13 of them by over 10, and by at most 26. Converging and vibrating the structures again in a triple-zeta basis on every atom moved 21 smaller cases' barriers by 1.2 kJ/mol (1.4%) on average, and by at most 4. The forces leave out the grid's response. Adding it, on a finer grid, moved 34 structures' free energies by 0.3 kJ/mol on average (0.4% of a typical barrier), and by at most 3.", "separate_reactants": {"about": "The zero of every level is the cluster alone at 1 mol/L, and the etchant together with its waters at 1 mol/L, each in the continuum.", "cluster": {"centre": "Si6", "centre's_charge": 2.07, "centre's_neighbours": [{"atoms": "Si6–N5", "group": "NH(Si), which leaves", "length_ang": 1.658, "bond_order": 0.89, "charge": -1.21, "hydrogen_bonds_accepted": 0}, {"atoms": "Si6–F7", "group": "F", "length_ang": 1.595, "bond_order": 0.66, "charge": -0.57, "hydrogen_bonds_accepted": 0, "angle_from_the_leaving_atom": 111}, {"atoms": "Si6–F8", "group": "F", "length_ang": 1.598, "bond_order": 0.64, "charge": -0.58, "hydrogen_bonds_accepted": 0, "angle_from_the_leaving_atom": 115}, {"atoms": "Si6–F9", "group": "F", "length_ang": 1.598, "bond_order": 0.64, "charge": -0.58, "hydrogen_bonds_accepted": 0, "angle_from_the_leaving_atom": 115}], "highest_filled_eV": -10.01, "lowest_empty_eV": 0.775}, "etchant_with_its_waters": {"molecules": "H₃O⁺ + 3 H₂O", "highest_filled_eV": -12.24, "imaginary_modes_counted_as_real_per_cm": ["30i"]}}, "mechanism": "associative: the centre takes a new group, and the bond breaks afterwards", "lowest_path_found": [{"point": "the reactants' complex", "molecules": "Si₂C₃H₁₀NF₃ + H₃O⁺ + 3 H₂O", "energy_without_thermal_terms_by_ωB97M-V_kJ_per_mol": -26.1, "centre": "Si6", "centre's_charge": 2.07, "centre's_neighbours": [{"atoms": "Si6–N5", "group": "NH(Si), which leaves", "length_ang": 1.666, "bond_order": 0.87, "charge": -1.2, "hydrogen_bonds_accepted": 1}, {"atoms": "Si6–F7", "group": "F", "length_ang": 1.593, "bond_order": 0.66, "charge": -0.57, "hydrogen_bonds_accepted": 0, "angle_from_the_leaving_atom": 111}, {"atoms": "Si6–F8", "group": "F", "length_ang": 1.597, "bond_order": 0.65, "charge": -0.57, "hydrogen_bonds_accepted": 0, "angle_from_the_leaving_atom": 116}, {"atoms": "Si6–F9", "group": "F", "length_ang": 1.594, "bond_order": 0.65, "charge": -0.57, "hydrogen_bonds_accepted": 0, "angle_from_the_leaving_atom": 113}], "imaginary_modes_counted_as_real_per_cm": ["8i"]}, {"point": "saddle 1", "what": "Between the two ends of its descents, Si6–O13 forms.", "unstable_mode_per_cm": "130i", "that_mode_mostly_changes": ["Si6–O13"], "free_energy_at_25_C_kJ_per_mol": {"ωB97M-V": 49.0, "PBE0-D3(BJ)": 49.5, "r²SCAN-D4": 46.6, "LC-ωPBE-D3(BJ)": 51.7, "ωB97M-V in C-PCM": 57.8}, "energy_without_thermal_terms_by_ωB97M-V_kJ_per_mol": -21.5, "note": "By ωB97M-V, with the thermal terms, it lies under a neighbouring minimum, and so is no barrier from that side.", "centre": "Si6", "centre's_charge": 2.01, "centre's_neighbours": [{"atoms": "Si6–N5", "group": "NH(Si), which leaves", "length_ang": 1.701, "bond_order": 0.8, "charge": -1.16, "hydrogen_bonds_accepted": 1}, {"atoms": "Si6–F7", "group": "F", "length_ang": 1.603, "bond_order": 0.64, "charge": -0.57, "hydrogen_bonds_accepted": 0, "angle_from_the_leaving_atom": 122}, {"atoms": "Si6–F8", "group": "F", "length_ang": 1.606, "bond_order": 0.64, "charge": -0.57, "hydrogen_bonds_accepted": 0, "angle_from_the_leaving_atom": 119}, {"atoms": "Si6–F9", "group": "F", "length_ang": 1.627, "bond_order": 0.59, "charge": -0.6, "hydrogen_bonds_accepted": 0, "angle_from_the_leaving_atom": 101}, {"atoms": "Si6–O13", "group": "OH₂", "length_ang": 2.295, "bond_order": 0.22, "charge": -0.73, "hydrogen_bonds_accepted": 0, "angle_from_the_leaving_atom": 82}], "other_imaginary_modes_counted_as_real_per_cm": ["15i"]}, {"point": "intermediate 1", "what": "an adduct", "molecules": "Si₂C₃H₁₂NOF₃ + H₃O⁺ + 2 H₂O", "free_energy_at_25_C_kJ_per_mol": {"ωB97M-V": 52.5, "PBE0-D3(BJ)": 52.0, "r²SCAN-D4": 48.6, "LC-ωPBE-D3(BJ)": 53.6, "ωB97M-V in C-PCM": 65.7}, "energy_without_thermal_terms_by_ωB97M-V_kJ_per_mol": -26.8, "centre": "Si6", "centre's_charge": 1.99, "centre's_neighbours": [{"atoms": "Si6–N5", "group": "NH(Si), which leaves", "length_ang": 1.717, "bond_order": 0.78, "charge": -1.16, "hydrogen_bonds_accepted": 1}, {"atoms": "Si6–F7", "group": "F", "length_ang": 1.619, "bond_order": 0.62, "charge": -0.58, "hydrogen_bonds_accepted": 0, "angle_from_the_leaving_atom": 125}, {"atoms": "Si6–F8", "group": "F", "length_ang": 1.63, "bond_order": 0.6, "charge": -0.58, "hydrogen_bonds_accepted": 1, "angle_from_the_leaving_atom": 120}, {"atoms": "Si6–F9", "group": "F", "length_ang": 1.653, "bond_order": 0.56, "charge": -0.61, "hydrogen_bonds_accepted": 0, "angle_from_the_leaving_atom": 97}, {"atoms": "Si6–O13", "group": "OH₂", "length_ang": 1.972, "bond_order": 0.36, "charge": -0.69, "hydrogen_bonds_accepted": 0, "angle_from_the_leaving_atom": 87}]}, {"point": "saddle 2", "what": "Between the two ends of its descents, H29 moves from O12 to N5.", "unstable_mode_per_cm": "898i", "that_mode_mostly_changes": ["N5–H29", "O12–H29"], "free_energy_at_25_C_kJ_per_mol": {"ωB97M-V": 49.0, "PBE0-D3(BJ)": 44.5, "r²SCAN-D4": 41.0, "LC-ωPBE-D3(BJ)": 45.1, "ωB97M-V in C-PCM": 60.5}, "energy_without_thermal_terms_by_ωB97M-V_kJ_per_mol": -21.5, "note": "By ωB97M-V, with the thermal terms, it lies under a neighbouring minimum, and so is no barrier from that side.", "centre": "Si6", "centre's_charge": 2.01, "centre's_neighbours": [{"atoms": "Si6–N5", "group": "NH(Si), which leaves", "length_ang": 1.758, "bond_order": 0.69, "charge": -1.08, "hydrogen_bonds_accepted": 1}, {"atoms": "Si6–F7", "group": "F", "length_ang": 1.618, "bond_order": 0.62, "charge": -0.58, "hydrogen_bonds_accepted": 0, "angle_from_the_leaving_atom": 125}, {"atoms": "Si6–F8", "group": "F", "length_ang": 1.659, "bond_order": 0.57, "charge": -0.62, "hydrogen_bonds_accepted": 0, "angle_from_the_leaving_atom": 95}, {"atoms": "Si6–F9", "group": "F", "length_ang": 1.62, "bond_order": 0.62, "charge": -0.58, "hydrogen_bonds_accepted": 0, "angle_from_the_leaving_atom": 117}, {"atoms": "Si6–O13", "group": "OH₂", "length_ang": 1.903, "bond_order": 0.39, "charge": -0.69, "hydrogen_bonds_accepted": 0, "angle_from_the_leaving_atom": 87}], "other_changing_bonds": [{"atoms": "N5–H29", "length_ang": 1.334, "bond_order": 0.39}, {"atoms": "O12–H29", "length_ang": 1.193, "bond_order": 0.44}]}, {"point": "intermediate 2", "what": "an adduct", "molecules": "Si₂C₃H₁₃NOF₃⁺ + 3 H₂O", "free_energy_at_25_C_kJ_per_mol": {"ωB97M-V": 6.7, "PBE0-D3(BJ)": 6.4, "r²SCAN-D4": 2.6, "LC-ωPBE-D3(BJ)": 0.9, "ωB97M-V in C-PCM": 15.7}, "energy_without_thermal_terms_by_ωB97M-V_kJ_per_mol": -61.0, "centre": "Si6", "centre's_charge": 2.02, "centre's_neighbours": [{"atoms": "Si6–N5", "group": "NH₂(Si), which leaves", "length_ang": 1.821, "bond_order": 0.58, "charge": -0.95, "hydrogen_bonds_accepted": 0}, {"atoms": "Si6–F7", "group": "F", "length_ang": 1.669, "bond_order": 0.54, "charge": -0.63, "hydrogen_bonds_accepted": 0, "angle_from_the_leaving_atom": 90}, {"atoms": "Si6–F8", "group": "F", "length_ang": 1.667, "bond_order": 0.54, "charge": -0.63, "hydrogen_bonds_accepted": 0, "angle_from_the_leaving_atom": 90}, {"atoms": "Si6–F9", "group": "F", "length_ang": 1.622, "bond_order": 0.64, "charge": -0.58, "hydrogen_bonds_accepted": 0, "angle_from_the_leaving_atom": 117}, {"atoms": "Si6–O10", "group": "OH₂", "length_ang": 1.706, "bond_order": 0.6, "charge": -0.73, "hydrogen_bonds_accepted": 0, "angle_from_the_leaving_atom": 121}]}, {"point": "saddle 3", "what": "Between the two ends of its descents, H30 moves from O13 to O12.", "unstable_mode_per_cm": "247i", "that_mode_mostly_changes": ["O12–H30", "O13–H30"], "free_energy_at_25_C_kJ_per_mol": {"ωB97M-V": 13.3, "PBE0-D3(BJ)": 10.7, "r²SCAN-D4": 5.4, "LC-ωPBE-D3(BJ)": 8.5, "ωB97M-V in C-PCM": 17.4}, "energy_without_thermal_terms_by_ωB97M-V_kJ_per_mol": -53.8, "centre": "Si6", "centre's_charge": 2.02, "centre's_neighbours": [{"atoms": "Si6–N5", "group": "NH₂(Si), which leaves", "length_ang": 1.836, "bond_order": 0.56, "charge": -0.95, "hydrogen_bonds_accepted": 0}, {"atoms": "Si6–F7", "group": "F", "length_ang": 1.675, "bond_order": 0.53, "charge": -0.64, "hydrogen_bonds_accepted": 0, "angle_from_the_leaving_atom": 89}, {"atoms": "Si6–F8", "group": "F", "length_ang": 1.628, "bond_order": 0.63, "charge": -0.58, "hydrogen_bonds_accepted": 0, "angle_from_the_leaving_atom": 118}, {"atoms": "Si6–F9", "group": "F", "length_ang": 1.667, "bond_order": 0.54, "charge": -0.62, "hydrogen_bonds_accepted": 0, "angle_from_the_leaving_atom": 93}, {"atoms": "Si6–O13", "group": "OH₂", "length_ang": 1.697, "bond_order": 0.62, "charge": -0.76, "hydrogen_bonds_accepted": 0, "angle_from_the_leaving_atom": 115}], "other_changing_bonds": [{"atoms": "O12–H30", "length_ang": 1.29, "bond_order": 0.34}, {"atoms": "O13–H30", "length_ang": 1.137, "bond_order": 0.48}]}, {"point": "intermediate 3", "what": "an adduct", "molecules": "Si₂C₃H₁₂NOF₃ + H₃O⁺ + 2 H₂O", "free_energy_at_25_C_kJ_per_mol": {"ωB97M-V": -4.5, "PBE0-D3(BJ)": -5.1, "r²SCAN-D4": -7.4, "LC-ωPBE-D3(BJ)": -8.0, "ωB97M-V in C-PCM": 11.6}, "energy_without_thermal_terms_by_ωB97M-V_kJ_per_mol": -85.7, "centre": "Si6", "centre's_charge": 2.01, "centre's_neighbours": [{"atoms": "Si6–N5", "group": "NH₂(Si), which leaves", "length_ang": 1.918, "bond_order": 0.48, "charge": -0.93, "hydrogen_bonds_accepted": 0}, {"atoms": "Si6–F7", "group": "F", "length_ang": 1.676, "bond_order": 0.56, "charge": -0.63, "hydrogen_bonds_accepted": 0, "angle_from_the_leaving_atom": 178}, {"atoms": "Si6–F8", "group": "F", "length_ang": 1.631, "bond_order": 0.6, "charge": -0.6, "hydrogen_bonds_accepted": 0, "angle_from_the_leaving_atom": 89}, {"atoms": "Si6–F9", "group": "F", "length_ang": 1.631, "bond_order": 0.59, "charge": -0.59, "hydrogen_bonds_accepted": 0, "angle_from_the_leaving_atom": 88}, {"atoms": "Si6–O11", "group": "OH", "length_ang": 1.668, "bond_order": 0.69, "charge": -0.86, "hydrogen_bonds_accepted": 1, "angle_from_the_leaving_atom": 89}], "imaginary_modes_counted_as_real_per_cm": ["33i"]}, {"point": "saddle 4", "what": "Between the two ends of its descents, Si6–N5 breaks and H30 moves from O12 to N5.", "unstable_mode_per_cm": "130i", "that_mode_mostly_changes": ["N5–H30", "N5–Si6"], "free_energy_at_25_C_kJ_per_mol": {"ωB97M-V": 37.3, "PBE0-D3(BJ)": 37.9, "r²SCAN-D4": 32.2, "LC-ωPBE-D3(BJ)": 41.5, "ωB97M-V in C-PCM": 47.6}, "energy_without_thermal_terms_by_ωB97M-V_kJ_per_mol": -32.1, "centre": "Si6", "centre's_charge": 2.11, "centre's_neighbours": [{"atoms": "Si6–N5", "group": "NH₂(Si), which leaves", "length_ang": 2.862, "bond_order": 0.09, "charge": -1.01, "hydrogen_bonds_accepted": 0}, {"atoms": "Si6–F7", "group": "F", "length_ang": 1.592, "bond_order": 0.65, "charge": -0.57, "hydrogen_bonds_accepted": 0, "angle_from_the_leaving_atom": 177}, {"atoms": "Si6–F8", "group": "F", "length_ang": 1.584, "bond_order": 0.66, "charge": -0.56, "hydrogen_bonds_accepted": 0, "angle_from_the_leaving_atom": 76}, {"atoms": "Si6–F9", "group": "F", "length_ang": 1.585, "bond_order": 0.66, "charge": -0.56, "hydrogen_bonds_accepted": 0, "angle_from_the_leaving_atom": 77}, {"atoms": "Si6–O12", "group": "OH", "length_ang": 1.616, "bond_order": 0.77, "charge": -0.86, "hydrogen_bonds_accepted": 1, "angle_from_the_leaving_atom": 74}], "other_changing_bonds": [{"atoms": "N5–H30", "length_ang": 2.169, "bond_order": 0.03}]}, {"point": "the products' complex", "molecules": "SiH₂O₂F₃⁻ + SiC₃H₁₂N⁺ + H₃O⁺ + H₂O", "energy_without_thermal_terms_by_ωB97M-V_kJ_per_mol": -119.0, "centre": "Si6", "centre's_charge": 2.02, "centre's_neighbours": [{"atoms": "Si6–N5", "group": "NH₃(Si), which leaves", "length_ang": 3.835, "bond_order": 0, "charge": -0.77, "hydrogen_bonds_accepted": 0}, {"atoms": "Si6–F7", "group": "F", "length_ang": 1.685, "bond_order": 0.51, "charge": -0.65, "hydrogen_bonds_accepted": 0}, {"atoms": "Si6–F8", "group": "F", "length_ang": 1.703, "bond_order": 0.51, "charge": -0.65, "hydrogen_bonds_accepted": 0}, {"atoms": "Si6–F9", "group": "F", "length_ang": 1.636, "bond_order": 0.6, "charge": -0.6, "hydrogen_bonds_accepted": 0}, {"atoms": "Si6–O11", "group": "OH", "length_ang": 1.67, "bond_order": 0.69, "charge": -0.89, "hydrogen_bonds_accepted": 1}, {"atoms": "Si6–O13", "group": "OH", "length_ang": 1.692, "bond_order": 0.63, "charge": -0.83, "hydrogen_bonds_accepted": 1}]}], "barrier": {"at_25_C_kJ_per_mol": {"ωB97M-V": 54.8, "PBE0-D3(BJ)": 52.0, "r²SCAN-D4": 51.0, "LC-ωPBE-D3(BJ)": 59.7, "ωB97M-V in C-PCM": 65.7}, "range_over_the_methods_kJ_per_mol": 14.7, "that_range_as_percent_of_ωB97M-V's_barrier": 27, "by_ωB97M-V_it_runs": "from intermediate 4, a side well that is reached more easily than that top, to saddle 4", "its_parts_by_ωB97M-V_kJ_per_mol": {"energy_in_a_vacuum": 56.4, "the_continuum": 16.4, "zero_point_energy": -11.0, "thermal_enthalpy": 3.8, "minus_T_times_entropy": -10.8}, "the_same_rise_by_the_structures'_B3LYP-D4_kJ_per_mol": 50.9}, "rates": [{"celsius": 25, "barrier_by_ωB97M-V_kJ_per_mol": 54.8, "log10_of_the_rate_per_second_with_1_mol_per_L_of_etchant": {"ωB97M-V": 3.2, "PBE0-D3(BJ)": 3.7, "r²SCAN-D4": 3.9, "LC-ωPBE-D3(BJ)": 2.3, "ωB97M-V in C-PCM": 1.3}}, {"celsius": 80, "barrier_by_ωB97M-V_kJ_per_mol": 64.1, "log10_of_the_rate_per_second_with_1_mol_per_L_of_etchant": {"ωB97M-V": 3.4, "PBE0-D3(BJ)": 3.4, "r²SCAN-D4": 4.0, "LC-ωPBE-D3(BJ)": 3.2, "ωB97M-V in C-PCM": 1.4}}, {"celsius": 160, "barrier_by_ωB97M-V_kJ_per_mol": 80.8, "log10_of_the_rate_per_second_with_1_mol_per_L_of_etchant": {"ωB97M-V": 3.2, "PBE0-D3(BJ)": 3.3, "r²SCAN-D4": 3.7, "LC-ωPBE-D3(BJ)": 3.1, "ωB97M-V in C-PCM": 1.6}}], "another_path": {"mechanism": "associative: the centre takes a new group, and the bond breaks afterwards", "points": ["the reactants' complex", {"point": "saddle 5", "what": "Between the two ends of its descents, Si6–O10 forms.", "unstable_mode_per_cm": "38i", "that_mode_mostly_changes": ["Si6–O10"], "free_energy_at_25_C_kJ_per_mol": {"ωB97M-V": 59.0, "PBE0-D3(BJ)": 55.8, "r²SCAN-D4": 55.4, "LC-ωPBE-D3(BJ)": 60.3, "ωB97M-V in C-PCM": 56.5}, "energy_without_thermal_terms_by_ωB97M-V_kJ_per_mol": -6.7, "centre": "Si6", "centre's_charge": 2.12, "centre's_neighbours": [{"atoms": "Si6–N5", "group": "NH₂(Si), which leaves", "length_ang": 1.739, "bond_order": 0.69, "charge": -1.01, "hydrogen_bonds_accepted": 0}, {"atoms": "Si6–F7", "group": "F", "length_ang": 1.575, "bond_order": 0.69, "charge": -0.55, "hydrogen_bonds_accepted": 0, "angle_from_the_leaving_atom": 112}, {"atoms": "Si6–F8", "group": "F", "length_ang": 1.575, "bond_order": 0.69, "charge": -0.55, "hydrogen_bonds_accepted": 0, "angle_from_the_leaving_atom": 111}, {"atoms": "Si6–F9", "group": "F", "length_ang": 1.581, "bond_order": 0.67, "charge": -0.55, "hydrogen_bonds_accepted": 0, "angle_from_the_leaving_atom": 110}, {"atoms": "Si6–O10", "group": "OH₂", "length_ang": 3.264, "bond_order": 0.03, "charge": -0.77, "hydrogen_bonds_accepted": 1, "angle_from_the_leaving_atom": 78}]}, "intermediate 2", "saddle 3", "intermediate 3", "saddle 4", "the products' complex"], "barrier_at_25_C_kJ_per_mol": {"ωB97M-V": 59.0, "PBE0-D3(BJ)": 55.8, "r²SCAN-D4": 55.4, "LC-ωPBE-D3(BJ)": 60.3, "ωB97M-V in C-PCM": 59.3}}, "other_minima": [{"point": "intermediate 4", "what": "an adduct", "molecules": "Si₂C₃H₁₅NO₂F₃⁺ + 2 H₂O", "free_energy_at_25_C_kJ_per_mol": {"ωB97M-V": -17.5, "PBE0-D3(BJ)": -9.6, "r²SCAN-D4": -18.8, "LC-ωPBE-D3(BJ)": -18.1, "ωB97M-V in C-PCM": -11.7}, "energy_without_thermal_terms_by_ωB97M-V_kJ_per_mol": -104.9, "centre": "Si6", "centre's_charge": 1.96, "centre's_neighbours": [{"atoms": "Si6–N5", "group": "NH₂(Si), which leaves", "length_ang": 1.901, "bond_order": 0.5, "charge": -0.92, "hydrogen_bonds_accepted": 0}, {"atoms": "Si6–F7", "group": "F", "length_ang": 1.658, "bond_order": 0.53, "charge": -0.62, "hydrogen_bonds_accepted": 0, "angle_from_the_leaving_atom": 94}, {"atoms": "Si6–F8", "group": "F", "length_ang": 1.67, "bond_order": 0.53, "charge": -0.63, "hydrogen_bonds_accepted": 0, "angle_from_the_leaving_atom": 91}, {"atoms": "Si6–F9", "group": "F", "length_ang": 1.662, "bond_order": 0.55, "charge": -0.62, "hydrogen_bonds_accepted": 0, "angle_from_the_leaving_atom": 91}, {"atoms": "Si6–O11", "group": "OH₂", "length_ang": 1.845, "bond_order": 0.45, "charge": -0.69, "hydrogen_bonds_accepted": 0, "angle_from_the_leaving_atom": 177}, {"atoms": "Si6–O13", "group": "OH₂", "length_ang": 1.88, "bond_order": 0.41, "charge": -0.69, "hydrogen_bonds_accepted": 0, "angle_from_the_leaving_atom": 88}]}], "ways_into_side_wells": [{"from": "intermediate 2", "to": "intermediate 4", "point": "saddle 6", "what": "Between the two ends of its descents, Si6–O13 forms.", "unstable_mode_per_cm": "58i", "that_mode_mostly_changes": ["Si6–O13"], "free_energy_at_25_C_kJ_per_mol": {"ωB97M-V": 10.5, "PBE0-D3(BJ)": 15.3, "r²SCAN-D4": 7.5, "LC-ωPBE-D3(BJ)": 8.3, "ωB97M-V in C-PCM": 14.8}, "energy_without_thermal_terms_by_ωB97M-V_kJ_per_mol": -48.6, "centre": "Si6", "centre's_charge": 2.01, "centre's_neighbours": [{"atoms": "Si6–N5", "group": "NH₂(Si), which leaves", "length_ang": 1.843, "bond_order": 0.56, "charge": -0.93, "hydrogen_bonds_accepted": 0}, {"atoms": "Si6–F7", "group": "F", "length_ang": 1.663, "bond_order": 0.54, "charge": -0.63, "hydrogen_bonds_accepted": 0, "angle_from_the_leaving_atom": 89}, {"atoms": "Si6–F8", "group": "F", "length_ang": 1.619, "bond_order": 0.62, "charge": -0.58, "hydrogen_bonds_accepted": 0, "angle_from_the_leaving_atom": 112}, {"atoms": "Si6–F9", "group": "F", "length_ang": 1.663, "bond_order": 0.54, "charge": -0.63, "hydrogen_bonds_accepted": 0, "angle_from_the_leaving_atom": 89}, {"atoms": "Si6–O11", "group": "OH₂", "length_ang": 1.711, "bond_order": 0.6, "charge": -0.71, "hydrogen_bonds_accepted": 0, "angle_from_the_leaving_atom": 134}, {"atoms": "Si6–O13", "group": "OH₂", "length_ang": 3.162, "bond_order": 0.03, "charge": -0.8, "hydrogen_bonds_accepted": 0, "angle_from_the_leaving_atom": 67}], "other_imaginary_modes_counted_as_real_per_cm": ["24i", "22i"]}], "net_reaction": {"about": "That bond's reaction with the neutral reagent, between separate molecules in the continuum with no explicit water, each at 1 mol/L but for water, which is pure. Against eight measured equilibria, ωB97M-V's net reactions are 28 kJ/mol (109%) too favourable for the four in which HF replaces a borate's OH, and 6 (47%) off on average for the rest.", "smiles": "C[Si](C)(C)N[Si](F)(F)F + O >> C[Si](C)(C)N + O[Si](F)(F)F", "free_energy_at_25_C_kJ_per_mol": {"ωB97M-V": -18.8, "PBE0-D3(BJ)": -16.1, "r²SCAN-D4": -22.2, "LC-ωPBE-D3(BJ)": -13.1, "CCSD(T)": -21.3, "ωB97M-V in C-PCM": -26.0}, "energy_without_thermal_terms_by_ωB97M-V_kJ_per_mol": -0.5}, "other_saddles_or_held_points": {"about": "These are the structures' own B3LYP-D4 energies, with no thermal terms, above the reactants' complex. None is on the paths above.", "list": [{"between": ["intermediate 4", "intermediate 3"], "is_a_saddle": true, "energy_kJ_per_mol": -19.2, "changing_bonds_ang": ["Si–O 2.94", "O–H 1.06", "O–H 1.43"]}, {"between": ["the reactants' complex", "intermediate 3"], "is_a_saddle": true, "energy_kJ_per_mol": 24.5, "changing_bonds_ang": ["Si–O 2.85"]}, {"between": ["the products' complex", "intermediate 4"], "is_a_saddle": true, "energy_kJ_per_mol": 31.7, "changing_bonds_ang": ["N–Si 3.29", "O–H 1.49", "O–H 1.04"]}]}, "starts_in_the_search": 9858, "series": ["SiF₃ bound to N, in which what changes is the group that leaves", "SiF₃–NHSi(CH₃)₃ with each etchant"], "structures_ang": {"the separate cluster": ["C 0.979 1.943 -0.224", "Si 0.353 0.273 0.319", "C -1.317 0.399 1.140", "C 1.602 -0.570 1.416", "N 0.121 -0.733 -1.123", "Si -1.263 -1.390 -1.757", "F -0.970 -2.171 -3.116", "F -2.409 -0.329 -2.095", "F -2.012 -2.435 -0.807", "H 1.165 2.593 0.647", "H 1.925 1.844 -0.781", "H 0.248 2.445 -0.879", "H -1.234 1.020 2.047", "H -1.697 -0.590 1.446", "H -2.065 0.871 0.482", "H 2.554 -0.720 0.881", "H 1.809 0.040 2.311", "H 1.237 -1.556 1.747", "H 0.974 -0.933 -1.653"], "the reactants' complex": ["C -2.776 0.697 1.082", "Si -1.238 0.956 0.063", "C 0.260 1.321 1.108", "C -1.485 2.281 -1.225", "N -0.919 -0.594 -0.768", "Si -2.023 -1.636 -1.454", "F -1.294 -2.785 -2.282", "F -3.072 -0.981 -2.464", "F -2.939 -2.360 -0.369", "O 3.706 0.460 1.666", "O 2.710 -1.430 0.227", "O 1.804 -0.413 -1.989", "O 0.496 -2.275 1.180", "H -3.015 1.618 1.640", "H -3.649 0.457 0.452", "H -2.640 -0.118 1.811", "H 1.166 1.361 0.482", "H 0.411 0.553 1.883", "H 0.147 2.298 1.606", "H -0.593 2.372 -1.867", "H -1.663 3.260 -0.749", "H -2.349 2.051 -1.869", "H -0.018 -0.575 -1.275", "H 3.100 -0.687 0.812", "H 4.282 0.140 2.380", "H 2.999 0.954 2.113", "H 1.851 -1.783 0.677", "H 2.418 -1.016 -0.653", "H 2.039 -0.901 -2.794", "H 2.064 0.507 -2.159", "H -0.112 -1.723 0.638", "H 0.332 -2.009 2.099"], "saddle 1": ["C -0.966 1.890 -1.429", "Si -1.588 1.027 0.101", "C -1.324 2.069 1.623", "C -3.376 0.522 -0.065", "N -0.559 -0.422 0.373", "Si -0.510 -1.839 -0.568", "F -1.430 -3.107 -0.223", "F 0.871 -2.277 -1.261", "F -1.276 -1.355 -1.919", "O 3.131 -1.577 1.367", "O 2.025 0.524 0.313", "O 2.639 0.767 -2.145", "O 0.572 -2.661 1.282", "H 0.086 2.195 -1.306", "H -1.563 2.798 -1.619", "H -1.037 1.242 -2.316", "H -0.265 2.350 1.735", "H -1.636 1.530 2.533", "H -1.917 2.996 1.559", "H -3.534 -0.118 -0.947", "H -3.708 -0.032 0.828", "H -4.016 1.413 -0.171", "H -0.457 -0.621 1.371", "H 3.553 -1.460 2.234", "H 3.791 -2.030 0.815", "H 2.276 0.014 -2.641", "H 1.056 0.221 0.319", "H 2.551 -0.245 0.716", "H 2.200 1.548 -2.520", "H 2.293 0.626 -0.682", "H 0.611 -3.631 1.286", "H 1.507 -2.358 1.357"], "intermediate 1": ["C -1.012 1.944 -1.383", "Si -1.581 1.019 0.132", "C -1.368 2.067 1.662", "C -3.349 0.443 -0.021", "N -0.478 -0.367 0.391", "Si -0.366 -1.796 -0.553", "F -1.305 -3.101 -0.362", "F 0.971 -2.067 -1.445", "F -1.220 -1.241 -1.856", "O 2.994 -1.416 1.513", "O 2.052 0.678 0.251", "O 2.621 0.283 -2.192", "O 0.646 -2.591 0.941", "H 0.028 2.289 -1.262", "H -1.645 2.832 -1.548", "H -1.064 1.314 -2.284", "H -0.323 2.401 1.774", "H -1.649 1.509 2.571", "H -2.007 2.963 1.605", "H -4.025 1.312 -0.093", "H -3.498 -0.181 -0.914", "H -3.646 -0.143 0.865", "H -0.347 -0.545 1.390", "H 3.183 -1.325 2.462", "H 3.777 -1.846 1.130", "H 2.127 -0.538 -2.364", "H 1.079 0.373 0.287", "H 2.548 -0.038 0.761", "H 2.235 0.943 -2.791", "H 2.328 0.588 -0.745", "H 0.753 -3.557 0.910", "H 1.541 -2.206 1.167"], "saddle 2": ["C -1.723 1.742 1.319", "Si -1.104 0.834 -0.184", "C -1.584 -0.962 -0.128", "C -1.660 1.656 -1.759", "N 0.715 0.982 -0.045", "Si 1.827 1.032 -1.405", "F 1.435 1.535 -2.892", "F 2.484 2.500 -0.998", "F 3.238 0.255 -1.236", "O -0.279 -1.263 3.411", "O 1.486 -2.712 -0.449", "O 1.504 -0.841 1.517", "O 1.074 -0.622 -1.969", "H -1.336 1.284 2.244", "H -1.414 2.800 1.304", "H -2.824 1.707 1.357", "H -1.173 -1.461 0.763", "H -1.250 -1.507 -1.022", "H -2.684 -1.030 -0.077", "H -1.322 1.109 -2.651", "H -1.287 2.691 -1.821", "H -2.762 1.691 -1.779", "H 0.900 1.814 0.528", "H -0.048 -0.850 4.259", "H -1.126 -0.860 3.161", "H 0.829 -0.996 2.249", "H 2.289 -3.223 -0.642", "H 0.755 -3.352 -0.462", "H 1.114 0.019 0.788", "H 1.523 -1.658 0.955", "H 1.240 -1.461 -1.427", "H 1.163 -0.851 -2.909"], "intermediate 2": ["C 0.015 -1.562 -2.867", "Si 0.071 -0.338 -1.475", "C 1.540 0.790 -1.557", "C -1.538 0.543 -1.212", "N 0.319 -1.405 0.040", "Si 0.460 -0.636 1.684", "F 2.115 -0.530 1.494", "F -1.200 -0.649 1.834", "F 0.627 -1.624 2.959", "O 0.420 1.059 1.873", "O 2.375 2.634 1.811", "O -1.836 -3.254 -0.092", "O -1.601 2.497 2.256", "H -0.821 -2.268 -2.742", "H -0.126 -1.030 -3.823", "H 0.953 -2.137 -2.930", "H 1.490 1.375 -2.490", "H 2.481 0.217 -1.564", "H 1.564 1.496 -0.714", "H -2.355 -0.171 -1.023", "H -1.787 1.113 -2.122", "H -1.487 1.250 -0.371", "H -0.481 -2.084 0.037", "H -2.244 2.405 1.533", "H 1.163 -1.967 -0.134", "H 1.266 1.671 1.845", "H 3.087 2.387 2.425", "H 2.790 2.643 0.932", "H -2.075 -3.376 -1.025", "H -2.644 -2.913 0.323", "H -2.088 2.256 3.061", "H -0.452 1.613 2.035"], "saddle 3": ["C -1.664 -1.055 0.250", "Si -0.168 -1.196 1.338", "C 0.637 -2.865 1.396", "C -0.487 -0.524 3.041", "N 1.085 -0.002 0.654", "Si 1.680 0.015 -1.082", "F 2.369 1.517 -0.811", "F 3.157 -0.599 -1.388", "F 1.001 -1.470 -1.416", "O -1.131 -0.580 -3.523", "O -0.242 2.595 0.854", "O -0.221 2.974 -1.803", "O 0.628 0.741 -2.199", "H -1.921 0.003 0.079", "H -1.510 -1.542 -0.724", "H -2.523 -1.535 0.747", "H 0.827 -3.267 0.391", "H 1.593 -2.813 1.942", "H -0.019 -3.568 1.936", "H 0.438 -0.499 3.641", "H -1.215 -1.165 3.564", "H -0.901 0.496 2.998", "H 0.698 0.954 0.823", "H -1.755 -1.043 -2.938", "H 0.207 3.256 1.405", "H -1.682 0.024 -4.047", "H -0.269 2.990 -0.806", "H 1.915 -0.026 1.266", "H 0.395 3.680 -2.062", "H 0.275 1.814 -2.068", "H -0.071 0.187 -2.701", "H -1.126 2.501 1.244"], "intermediate 3": ["C 2.007 -0.513 -0.334", "Si 0.495 -0.127 -1.340", "C -0.678 -1.569 -1.402", "C 0.909 0.514 -3.034", "N -0.457 1.237 -0.528", "Si 0.388 2.579 0.550", "F 1.148 3.767 1.456", "F -0.985 3.455 0.469", "F 1.451 2.802 -0.667", "O 0.213 -2.909 1.916", "O 0.575 1.444 1.758", "O -2.819 -0.159 0.853", "O -0.844 -0.634 2.434", "H 1.746 -0.846 0.681", "H 2.551 -1.333 -0.833", "H 2.688 0.348 -0.258", "H -0.961 -1.896 -0.390", "H -0.196 -2.419 -1.914", "H -1.596 -1.313 -1.954", "H -0.005 0.786 -3.588", "H 1.434 -0.267 -3.609", "H 1.561 1.399 -2.981", "H -0.933 1.743 -1.287", "H 0.889 -3.162 2.566", "H -1.241 0.828 0.005", "H 0.671 -2.918 1.059", "H -0.233 0.132 2.182", "H 1.030 1.767 2.553", "H -3.135 -0.904 0.316", "H -3.611 0.224 1.265", "H -1.672 -0.528 1.850", "H -0.389 -1.527 2.207"], "saddle 4": ["C -0.328 0.998 3.500", "Si 0.108 0.580 1.730", "C -1.428 0.118 0.773", "C 1.000 2.012 0.924", "N 1.213 -0.799 1.634", "Si 1.371 -2.586 -0.595", "F 1.447 -3.524 -1.880", "F -0.082 -2.838 -0.017", "F 2.439 -3.188 0.409", "O -1.840 -1.732 -2.616", "O -0.029 0.018 -2.971", "O 1.696 -1.111 -1.168", "O -0.908 2.274 -2.184", "H -1.018 1.858 3.543", "H 0.574 1.256 4.079", "H -0.819 0.145 3.998", "H -2.163 0.939 0.804", "H -1.907 -0.781 1.197", "H -1.189 -0.087 -0.282", "H 0.351 2.903 0.902", "H 1.914 2.277 1.481", "H 1.292 1.781 -0.114", "H 0.879 -1.619 2.145", "H -2.592 -1.685 -3.229", "H -2.225 -1.619 -1.731", "H 2.150 -0.602 1.995", "H -0.801 -0.662 -2.858", "H 0.693 -0.295 -2.368", "H -0.608 2.491 -1.286", "H 1.766 -0.466 -0.436", "H -0.596 3.007 -2.740", "H -0.357 0.940 -2.638"], "the products' complex": ["C 2.493 -2.196 -0.064", "Si 1.215 -1.117 -0.864", "C -0.527 -1.626 -0.488", "C 1.524 -0.783 -2.662", "N 1.408 0.535 -0.046", "Si -1.894 2.461 -0.349", "F -0.936 2.621 1.027", "F -2.896 2.263 -1.711", "F -2.450 3.989 -0.162", "O -2.008 -0.034 2.470", "O -0.515 2.211 -1.257", "O 0.541 0.105 2.712", "O -2.723 1.213 0.438", "H 3.509 -1.802 -0.233", "H 2.445 -3.212 -0.487", "H 2.322 -2.269 1.022", "H -1.251 -0.889 -0.870", "H -0.683 -1.739 0.596", "H -0.739 -2.595 -0.968", "H 1.438 -1.719 -3.238", "H 0.789 -0.066 -3.062", "H 2.535 -0.375 -2.822", "H 1.175 0.488 0.964", "H -2.250 -0.970 2.346", "H 0.801 0.781 3.361", "H 0.770 1.240 -0.478", "H -2.302 0.495 1.602", "H -0.669 2.024 -2.195", "H 0.925 -0.726 3.037", "H -0.985 0.010 2.573", "H -3.427 0.781 -0.070", "H 2.363 0.904 -0.119"], "saddle 5": ["C -1.413 -2.132 -1.636", "Si -0.320 -0.640 -1.735", "C -0.935 0.713 -2.838", "C 1.470 -1.036 -1.990", "N -0.354 0.085 0.010", "Si -1.851 0.461 0.810", "F -1.741 1.777 1.669", "F -2.322 -0.748 1.702", "F -2.978 0.719 -0.268", "O 0.223 0.155 3.311", "O 1.625 2.406 2.649", "O 1.169 -1.725 1.529", "O 1.251 2.234 -0.018", "H -1.060 -2.825 -0.856", "H -2.462 -1.869 -1.427", "H -1.389 -2.665 -2.602", "H -0.849 0.385 -3.887", "H -1.988 0.963 -2.643", "H -0.326 1.623 -2.716", "H 1.826 -1.782 -1.263", "H 2.092 -0.131 -1.902", "H 1.607 -1.448 -3.003", "H 0.202 -0.593 0.601", "H 0.271 0.972 -0.018", "H 0.654 -0.618 2.888", "H 0.118 -0.082 4.245", "H 1.193 3.165 3.071", "H 1.116 1.614 2.956", "H 0.860 -2.645 1.505", "H 2.099 -1.758 1.254", "H 0.806 3.029 -0.350", "H 1.405 2.397 0.952"], "intermediate 4": ["C 0.988 0.416 2.791", "Si 1.008 -0.967 1.554", "C 2.289 -2.248 1.984", "C -0.643 -1.751 1.226", "N 1.613 -0.257 -0.039", "Si 0.714 1.130 -0.979", "F -0.550 1.197 0.092", "F 1.801 1.004 -2.240", "F 1.599 2.290 -0.183", "O -2.701 2.368 -2.058", "O -0.168 2.420 -1.960", "O -2.849 -0.338 -1.482", "O -0.272 -0.211 -1.853", "H 0.762 0.010 3.791", "H 1.974 0.906 2.842", "H 0.232 1.175 2.545", "H 2.351 -3.028 1.207", "H 2.026 -2.738 2.936", "H 3.286 -1.794 2.100", "H -0.586 -2.436 0.364", "H -0.944 -2.341 2.107", "H -1.421 -1.001 1.027", "H 1.739 -1.041 -0.691", "H -3.112 2.928 -1.380", "H 2.569 0.082 0.123", "H -2.927 1.441 -1.813", "H 0.175 2.598 -2.851", "H -1.205 2.427 -1.992", "H -3.332 -0.927 -2.084", "H -3.073 -0.637 -0.585", "H -1.272 -0.293 -1.710", "H -0.073 -0.383 -2.788"], "saddle 6": ["C 3.072 0.728 -0.706", "Si 2.189 -0.897 -0.605", "C 2.359 -1.917 -2.145", "C 2.516 -1.860 0.944", "N 0.363 -0.481 -0.558", "Si -0.306 0.538 0.824", "F -0.700 -0.868 1.619", "F 0.844 0.942 1.890", "F -0.071 1.893 -0.112", "O -3.674 -0.056 2.488", "O -1.857 1.141 1.219", "O -2.866 3.233 0.228", "O -2.478 -0.087 -1.387", "H 4.152 0.541 -0.832", "H 2.933 1.330 0.204", "H 2.725 1.312 -1.573", "H 2.064 -1.343 -3.038", "H 1.738 -2.826 -2.091", "H 3.409 -2.228 -2.269", "H 2.380 -1.245 1.846", "H 1.851 -2.736 1.011", "H 3.557 -2.223 0.930", "H 0.130 -0.017 -1.445", "H -3.442 -0.204 3.420", "H -0.148 -1.373 -0.585", "H -3.865 -0.940 2.132", "H -2.572 0.606 1.753", "H -2.255 2.006 0.803", "H -3.827 3.245 0.370", "H -2.752 3.269 -0.736", "H -3.008 0.712 -1.246", "H -2.461 -0.196 -2.350"]}, "run_times": ["search by a learned potential (OrbMol-v2) plus a model of solvation (32 atoms): 834 s on 32 vCPUs (Intel Xeon).", "convergence of saddles, with the descents to their ends, by B3LYP-D4 in C-PCM water, in PySCF, 10 runs (32 atoms): 533 to 1,571 s each on 16 vCPUs (AMD EPYC, Intel Xeon).", "relaxation of the lowest candidates by B3LYP-D4 in C-PCM water, in PySCF, 7 runs (32 atoms): 398 to 958 s each on 16 vCPUs (AMD EPYC, Intel Xeon).", "vibrations by B3LYP-D4 in C-PCM water, in PySCF, 13 runs (32 atoms): 698 to 1,824 s each on 32 vCPUs (AMD EPYC, Intel Xeon).", "def2-TZVPD single points in PySCF, in four functionals in SMD water, and in ωB97M-V also in C-PCM and a vacuum, 15 runs (32 atoms): 709 to 1,490 s each on 8 vCPUs (AMD EPYC, Intel Xeon).", "search by a learned potential (OrbMol-v2) plus a model of solvation, 5 runs (13 to 32 atoms): 29 to 1,409 s each on 16 vCPUs (AMD EPYC, Intel Xeon).", "relaxation of the lowest candidates by B3LYP-D4 in C-PCM water, in PySCF (19 atoms): 197 s on 8 vCPUs (Intel Xeon).", "vibrations by B3LYP-D4 in C-PCM water, in PySCF (19 atoms): 303 s on 16 vCPUs (Intel Xeon).", "relaxation of the lowest candidates by B3LYP-D4 in C-PCM water, in PySCF, 4 runs (3 to 16 atoms): 16 to 107 s each on 4 vCPUs (AMD EPYC).", "vibrations by B3LYP-D4 in C-PCM water, in PySCF, 4 runs (3 to 16 atoms): 7 to 258 s each on 4 vCPUs (AMD EPYC, Intel Xeon).", "search by a learned potential (OrbMol-v2) plus a model of solvation, 2 runs (3 to 6 atoms): 10 to 93 s each on 4 vCPUs (AMD EPYC).", "def2-TZVPD single points in PySCF, in four functionals in SMD water, and in ωB97M-V also in C-PCM and a vacuum, 5 runs (3 to 19 atoms): 18 to 369 s each on 4 vCPUs (AMD EPYC)."]}